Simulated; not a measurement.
{"series": "Crystals of Co with 1 ligand bound by 10 C", "what_changes": "the ligands, or the crystal's form", "about": "These values are gathered from the members' own records, and the series may have further members that aren't given here. A pair of members is compared in the methods that have both. The methods disagree on it if two put it in opposite orders, each by more than any stated margin, and it's otherwise too close to tell if one is within that margin. Signs are counted likewise. A percentage is null where the mean size is within the margin. Agreement between methods doesn't show that they're right.", "quantities": [{"quantity": "the static energy of sublimation, in kJ/mol", "methods_and_checks": ["Plane-wave PAW DFT in VASP 6.6.1, at 520 eV, without spin–orbit coupling. rev-vdW-DF2 relaxed the crystal, with its cell and in its starting symmetry unless a mode at Γ proved clearly unstable, and the free molecule. r²SCAN-D4, r²SCAN+rVV10 and, in all but the dearest crystals, PBE0-D4 are single points on those structures. The compound is taken to stay this crystal and to evaporate whole: melting, other crystal forms, the loss of a ligand and decomposition weren't calculated, so a value doesn't show that it can be sublimed. In a check against measurements, rev-vdW-DF2 met our marks for enthalpies and temperatures, but missed our mark for changes between like compounds. They're mostly halides, carbonyls, cyclopentadienyls and β-diketonates, with no amide or alkoxide. Some vibrations, single points and gases' shapes were redone after its first scores. On 69 measured crystals the enthalpy's mean error was 13% in rev-vdW-DF2, 13% in r²SCAN-D4, 19% in r²SCAN+rVV10 and 11% in PBE0-D4, with biases of +8%, +3%, +17% and +3%. Part of that is the measurements', as two of one compound differ by 13% on average, in the 39 that have several. In rev-vdW-DF2 the change between 92 like pairs was off by 14 kJ/mol (81% of its mean size), with the right sign in 40 of the 53 changes of 10 kJ/mol or more. On 29, the kelvins at which a measured pressure is reached were off by 8%, 12%, 8% and 12%, in that order of methods, and the pressures by a mean 1.0, 1.6, 1.0 and 1.7 powers of ten. For the 16 metal-organics, hypothetical packings included, log10 of the calculated pressure over the measured one averaged +1.2, +1.9, +0.1 and +2.4, and 9 M(acac)3's entropies of sublimation were 12 to 20% too high, which r²SCAN+rVV10's high enthalpies offset. Hypothetical packings were off by 24% in 25 enthalpies and 15% in 6 temperatures, in rev-vdW-DF2. The worst temperature, ZrBr4's, was off by -44%."], "members": [{"member": "Co(C12H12) (C12H12 is c1c[cH-]c(CCc2ccc[cH-]2)c1) in P-3c1, COD 4070676", "rev-vdW-DF2": 97.2, "r²SCAN-D4": 90.1, "r²SCAN+rVV10": 104.0}, {"member": "Co(C13H14) (C13H14 is c1c[cH-]c(CCCc2ccc[cH-]2)c1) in Pc, COD 4070677", "rev-vdW-DF2": 102.6, "r²SCAN-D4": 94.2, "r²SCAN+rVV10": 110.0, "PBE0-D4": 88.3}, {"member": "Co(C14H20Si2) (C14H20Si2 is C[Si](C)(c1ccc[cH-]1)[Si](C)(C)[c-]1cccc1) in P2_1, COD 4071771", "rev-vdW-DF2": 113.2, "r²SCAN-D4": 102.3, "r²SCAN+rVV10": 115.7, "PBE0-D4": 101.5}], "agreement": {"margin": 2.0, "all methods": {"on_each_member's_sign": {"agree": 3, "disagree": 0}, "on_each_pair's_order": {"agree": 3, "disagree": 0}}, "r²SCAN-D4 against rev-vdW-DF2": {"on_each_member's_sign": {"agree": 3, "disagree": 0}, "on_each_pair's_order": {"agree": 3, "disagree": 0}, "mean_difference": -8.8, "mean_absolute_difference_as_percent_of_the_mean_size": 8.4, "mean_absolute_difference_in_changes_between_members_as_percent_of_their_mean_size": 23.7}, "r²SCAN+rVV10 against rev-vdW-DF2": {"on_each_member's_sign": {"agree": 3, "disagree": 0}, "on_each_pair's_order": {"agree": 3, "disagree": 0}, "mean_difference": 5.57, "mean_absolute_difference_as_percent_of_the_mean_size": 5.3, "mean_absolute_difference_in_changes_between_members_as_percent_of_their_mean_size": 30.6}, "PBE0-D4 against rev-vdW-DF2": {"on_each_member's_sign": {"agree": 2, "disagree": 0}, "on_each_pair's_order": {"agree": 1, "disagree": 0}, "mean_difference": -13.0, "mean_absolute_difference_as_percent_of_the_mean_size": 12.0, "mean_absolute_difference_in_changes_between_members_as_percent_of_their_mean_size": 24.5}}}]}